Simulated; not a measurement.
{"formula": "Pb2AlSnS5", "space_group": "Cmc2_1", "property": "electric field gradients and quadrupole couplings", "method": {"name": "r²SCAN", "program": "dft", "known_error": "In our tests on 74 crystals, 83 quadrupole couplings of various elements lay typically 10% from the measured ones, and within 25% four times in five, though small ones can be far off."}, "notes": ["The gradients are for atoms at rest. Vzz is the tensor's principal value of largest size. A coupling is the size of eQVzz/h, for the isotope's tabulated quadrupole moment Q (Stone, IAEA, INDC(NDS)-0833, 2021). A site's number counts its element's sites in the structure's order.", "Spin–orbit coupling is left out, which can move the gradients at and beside Pb and Sn. In our tests it moved some heavy elements' by next to nothing, and Bi's in Bi₂Se₃ by over half.", "We haven't compared a gradient at Pb1 and Pb2 with measurement, so the known error doesn't cover it."], "caution": "Some of these results are doubtful; see the notes after them.", "values": {"sites": {"Pb1": {"Vzz_1e21_V_per_m2": 15.2, "asymmetry": 0.86}, "Pb2": {"Vzz_1e21_V_per_m2": 14.6, "asymmetry": 0.01}, "Al": {"Vzz_1e21_V_per_m2": -1.24, "asymmetry": 0.63, "Vzz_axis": "towards a neighbouring S", "isotope": "27Al", "quadrupole_coupling_size_MHz": 4.41, "highest_NQR_line_MHz": 1.24}, "Sn": {"Vzz_1e21_V_per_m2": -1.48, "asymmetry": 0.83}, "S1": {"Vzz_1e21_V_per_m2": 5.02, "asymmetry": 0.42, "isotope": "33S", "quadrupole_coupling_size_MHz": 8.42, "highest_NQR_line_MHz": 4.33}, "S2": {"Vzz_1e21_V_per_m2": -6.27, "asymmetry": 0.13, "isotope": "33S", "quadrupole_coupling_size_MHz": 10.5, "highest_NQR_line_MHz": 5.27}, "S3": {"Vzz_1e21_V_per_m2": 3.27, "asymmetry": 0.57, "isotope": "33S", "quadrupole_coupling_size_MHz": 5.48, "highest_NQR_line_MHz": 2.89}, "S4": {"Vzz_1e21_V_per_m2": -3.22, "asymmetry": 0.84, "isotope": "33S", "quadrupole_coupling_size_MHz": 5.4, "highest_NQR_line_MHz": 3.0}, "S5": {"Vzz_1e21_V_per_m2": -1.9, "asymmetry": 0.93, "isotope": "33S", "quadrupole_coupling_size_MHz": 3.18, "highest_NQR_line_MHz": 1.81}}}, "structure": {"cell": {"a": 3.818, "b": 17.488, "c": 12.746}, "sites": [["Pb", "4a", 0, 0.1194, 0], ["Pb", "4a", 0, 0.127, 0.3483], ["Al", "4a", 0, 0.4481, 0.2426], ["Sn", "4a", 0, 0.2051, 0.6418], ["S", "4a", 0, 0.0367, 0.6431], ["S", "4a", 0, 0.2891, 0.9965], ["S", "4a", 0, 0.3225, 0.291], ["S", "4a", 0, 0.3531, 0.6597], ["S", "4a", 0, 0.4891, 0.8935]], "relaxed_in": "r²SCAN", "starting_structure": "a calculated one from the Alexandria database"}, "ground_state": {"method": "r²SCAN", "program": "dft", "energy_above_hull_meV_per_atom": 55, "magnetic_order": "none"}, "notes_on_the_results": {"notes": ["By Löwdin's projections, Al's p orbital along the axis of Vzz holds 0.55 electrons, and the two across it 0.54 each on average. These counts move charge from anions to cations, so they compare only between sites with like neighbours, and to about 0.03 electron. In our tests an imbalance of under 0.2 electron followed the gradient poorly.", "At Pb1, Pb2, Sn, S1, S2, S3, S4 and S5, a coarser mesh of k-points may change the gradient by up to a quarter, or by 0.04 × 10²¹ V/m² where it is small.", "Where the asymmetry is near 1, Vzz's sign and axis say little."]}, "run_times": {"this_property": ["r²SCAN single point with electric field gradients, 2 runs (18 atoms): 22 s (240 k-points) and 30 s (540 k-points) on 16 vCPUs (Intel Xeon).", "r²SCAN single point (18 atoms, 240 k-points): 14 s on 16 vCPUs (AMD EPYC).", "Together these used 18 vCPU-minutes."]}}